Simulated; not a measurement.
{"formula": "K8PaO6", "space_group": "R-3", "property": "electric field gradients and quadrupole couplings", "method": {"name": "r²SCAN+rVV10", "program": "dft", "known_error": "In our tests on 74 crystals, 83 quadrupole couplings of various elements lay typically 10% from the measured ones, and within 25% four times in five, though small ones can be far off."}, "notes": ["The gradients are for atoms at rest. Vzz is the tensor's principal value of largest size. A coupling is the size of eQVzz/h, for the isotope's tabulated quadrupole moment Q (Stone, IAEA, INDC(NDS)-0833, 2021). A site's number counts its element's sites in the structure's order.", "Spin–orbit coupling is left out, which can move the gradients at and beside Pa. In our tests it moved some heavy elements' by next to nothing, and Bi's in Bi₂Se₃ by over half.", "The remaining notes are on the crystal's structure and ground state.", "Few compounds of Pa have been made, so a missing competing phase is likelier than usual."], "caution": "Some of these results are doubtful; see the notes after them.", "structure": {"cell": {"a": 6.586, "c": 31.526}, "sites": [["K", "6c", 0, 0, 0.3333], ["K", "18f", 0, 0.3624, 0.0839], ["Pa", "3a", 0, 0, 0], ["O", "18f", 0, 0.2727, 0.9582]], "relaxed_in": "r²SCAN+rVV10", "starting_structure": "a calculated one from the Alexandria database"}, "values": {"sites": {"K1": {"Vzz_1e21_V_per_m2": 3.89, "asymmetry": 0.0, "Vzz_axis": "along c", "isotope": "39K", "quadrupole_coupling_size_MHz": 5.67, "highest_NQR_line_MHz": 2.83}, "K2": {"Vzz_1e21_V_per_m2": -3.11, "asymmetry": 0.02, "Vzz_axis": "at 43° to its shortest bond (to O)", "isotope": "39K", "quadrupole_coupling_size_MHz": 4.53, "highest_NQR_line_MHz": 2.27}, "Pa": {"Vzz_1e21_V_per_m2": null}, "O": {"Vzz_1e21_V_per_m2": 0.65, "asymmetry": 0.1, "isotope": "17O", "quadrupole_coupling_size_MHz": 0.403, "highest_NQR_line_MHz": 0.121}}}, "ground_state": {"method": "r²SCAN+rVV10", "program": "dft", "energy_above_hull_meV_per_atom": 0, "magnetic_order": "none"}, "notes_on_the_results": {"notes": ["In 10²¹ V/m², Vzz comes out as −14.2 (asymmetry 0.00) at Pa. That isn't given as a value, since the f shell may be partly filled, and this calculation can't be relied on for which of its orbitals are filled.", "At O, a coarser mesh of k-points may change the gradient by up to a quarter, or by 0.04 × 10²¹ V/m² where it is small.", "The remaining notes are on the crystal's structure and ground state.", "r²SCAN puts the filled 5f levels of protactinium too high and the empty ones too low, which can close a gap. Such salts are usually insulators, so the real crystal may well have a gap."]}, "run_times": {"this_property": ["r²SCAN+rVV10 single point with electric field gradients, 2 runs (15 atoms): 27 s (500 k-points) and 30 s (256 k-points) on 16 vCPUs (Intel Xeon)."]}}